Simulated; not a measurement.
{"material": "amorphous C₄₅Si₃₉H₁₆ at 2.617 g/cm³", "family": "covalent amorphous films", "design": {"base": "C", "second": "Si", "second_percent": 39, "third": "H", "third_percent": 16, "fourth": null, "fourth_percent": 0, "packing": 105}, "nominal_atomic_percent": {"C": 45.0, "H": 16.0, "Si": 39.0}, "method": "One cell of this glass, which learned potentials quenched from the melt and DFT then relaxed. One cell's values scatter about the glass's. Springs hindered gas molecules from forming while it was hot, and where there is Si they also hinder any O from bonding to C or H. The density is an input. So fast a quench leaves far more dangling bonds than a real film has, and the composition may really crystallise or unmix. VASP then calculated the cells in r²SCAN+rVV10 at one k-point, without spin. A cell counts as relaxed if no force is over 0.15 eV/Å. A learned potential proposes how the ions follow a strain or a field, and directions in which it slides are pinned. That can leave one cell's modulus a fifth too high. The moduli are Voigt's averages, an upper bound. Neighbours are counted within 0.4 Å of the sum of their covalent radii but not across four-membered rings, and their means are over the atoms other than hydrogen. The mean bond length averages each kind of bond's median, and leaves out bonds to hydrogen. The formation energy is from the elements' crystals and molecules, whose runs had their own cutoff and k-meshes, with no correction. The electrons' responses are plain r²SCAN's. The spectrum is of independent electrons on a finer mesh, with the empty bands raised by HSE06's shift. The index is at 633 nm, from ε∞ in a finite field, with that spectrum's dispersion. A defect's absorption can pull a cell's index below √ε∞.", "check_against_measurements": {"summary": "Against measurements on deposited films, at their measured densities, this method's mean error, and its root-mean-square error in a change, were: Young's modulus 15% high and 31% (9 cases, and 4 with no value); index 31% high and 76% (10 cases, and 7 with no value); dielectric constant κ 4% low and 23% (13 cases, and 1 with no value). Over amorphous materials of all sorts, they were 1% high and 2% for 50 bond lengths, and 1% high and 13% for 53 coordination numbers. The index did no better than predicting no change. No formation energy or thermal conductivity was compared.", "properties": {"Young's modulus": {"bar": "missed, with an error in a change of 31%, against a bar of 22% and 143% for predicting no change", "least_change_taken_as_resolved": "37%"}, "dielectric constant κ": {"bar": "missed, with an error in a change of 23%, against a bar of 15% and 40% for predicting no change", "least_change_taken_as_resolved": "27%"}, "mean bond length": {"bar": "missed, with an error in a change of 2.7% among films, against a bar of 2% and 22% for predicting no change", "least_change_taken_as_resolved": "4%"}, "mean coordination number": {"bar": "missed, with an error in a change of 13% (15% among films), against a bar of 10% and 69% for predicting no change", "least_change_taken_as_resolved": "17%"}}, "failed": {"refractive index": "an error in a change of 76%, against a bar of 3.5% and 18% for predicting no change"}}, "atoms_in_the_cell": {"C": 51, "H": 18, "Si": 44}, "density_g_per_cm3": 2.617, "youngs_modulus_gpa": 271.575, "mean_coordination": 3.937, "mean_bond_length_angstrom": 1.906, "formation_energy_ev_per_atom": 0.072, "pressure_gpa": -7.395, "bulk_modulus_gpa": 131.649, "shear_modulus_gpa": 117.444, "hse06_gap_between_levels_at_gamma_ev": 0.352, "failures": ["It gave no response to a field. Its gap in r²SCAN is under 0.25 eV, which is too narrow for a finite field."], "structure_from_the_learned_potential": {"cubic_cell_side_angstrom": 10.58, "positions_angstrom": {"C": [[1.658, 0.788, 4.493], [4.833, 2.856, 7.4], [1.766, 9.793, 4.9], [0.513, 4.87, 2.963], [4.745, 0.705, 5.561], [1.303, 1.906, 1.577], [5.991, 7.543, 8.191], [3.437, 9.7, 2.089], [4.281, 5.44, 9.429], [3.114, 0.749, 10.258], [8.364, 9.593, 9.395], [6.547, 9.782, 3.759], [8.896, 7.09, 7.47], [8.046, 5.422, 2.5], [1.077, 6.554, 9.139], [2.373, 1.006, 7.331], [6.766, 6.979, 5.217], [4.162, 3.079, 4.27], [3.605, 7.385, 4.286], [7.539, 6.602, 10.341], [6.027, 10.229, 0.763], [3.388, 8.627, 7.09], [3.936, 0.553, 2.53], [6.817, 4.901, 7.962], [5.357, 2.571, 10.206], [8.881, 1.041, 1.218], [0.681, 9.353, 0.16], [3.986, 5.515, 6.496], [9.428, 2.406, 3.292], [7.145, 2.011, 5.415], [5.333, 10.538, 8.44], [4.438, 3.054, 0.71], [1.03, 6.797, 6.089], [9.976, 1.6, 6.271], [9.984, 3.87, 0.295], [5.787, 7.422, 2.129], [2.243, 3.62, 9.139], [9.185, 0.947, 2.726], [3.744, 8.395, 10.172], [1.057, 7.863, 2.88], [3.112, 6.071, 3.831], [8.625, 8.704, 1.812], [2.514, 5.752, 0.913], [0.239, 9.39, 7.559], [9.371, 8.97, 4.868], [1.656, 3.707, 5.602], [7.669, 9.933, 6.594], [8.712, 4.575, 5.476], [7.779, 1.927, 8.55], [10.096, 4.246, 7.907], [0.112, 1.362, 9.264]], "H": [[8.1, 1.819, 1.133], [0.555, 7.015, 9.984], [9.014, 3.919, 10.358], [9.626, 5.076, 5.099], [7.93, 1.887, 9.641], [4.964, 3.569, 1.525], [1.145, 3.977, 2.96], [6.266, 4.541, 4.336], [4.687, 3.346, 3.353], [5.223, 6.483, 2.036], [1.173, 3.674, 4.613], [8.289, 5.807, 10.271], [7.315, 2.006, 6.507], [10.234, 6.907, 0.903], [4.043, 9.094, 6.327], [7.222, 4.836, 2.054], [0.286, 5.135, 3.989], [6.438, 1.707, 2.645]], "Si": [[0.611, 4.656, 9.425], [3.087, 1.691, 1.256], [1.954, 9.814, 6.835], [5.792, 0.384, 2.449], [6.04, 6.025, 9.298], [6.532, 0.197, 5.316], [4.853, 8.752, 1.109], [10.336, 10.039, 9.299], [3.737, 4.334, 8.01], [7.594, 7.094, 1.58], [3.323, 4.575, 4.973], [2.899, 6.733, 9.997], [2.6, 8.789, 3.467], [7.96, 10.013, 0.581], [9.58, 4.219, 2.156], [4.618, 8.76, 8.515], [5.365, 2.53, 5.591], [8.084, 8.126, 6.033], [7.247, 0.053, 8.243], [1.98, 1.69, 9.029], [10.478, 8.302, 1.419], [0.187, 7.485, 7.653], [2.473, 9.693, 0.32], [7.459, 5.414, 4.324], [10.426, 1.993, 0.422], [3.317, 4.38, 0.037], [6.27, 3.143, 8.573], [0.642, 4.925, 6.507], [2.993, 7.07, 6.108], [0.455, 8.239, 4.612], [8.465, 9.74, 3.366], [1.758, 6.144, 2.494], [4.257, 1.052, 7.284], [0.511, 1.382, 3.074], [8.547, 5.188, 7.323], [1.295, 1.844, 6.006], [5.687, 7.972, 3.929], [5.009, 0.738, 10.064], [9.543, 10.259, 6.303], [3.531, 1.223, 4.206], [9.622, 2.293, 7.998], [7.812, 7.823, 8.883], [5.809, 6.222, 6.795], [8.842, 2.657, 5.037]]}}, "structure_relaxed_by_dft": {"cubic_cell_side_angstrom": 10.58, "positions_angstrom": {"C": [[1.644, 0.78, 4.506], [4.823, 2.859, 7.41], [1.766, 9.779, 4.916], [0.505, 4.859, 2.935], [4.75, 0.695, 5.572], [1.289, 1.861, 1.579], [5.999, 7.541, 8.19], [3.435, 9.687, 2.068], [4.29, 5.444, 9.437], [3.111, 0.777, 10.277], [8.367, 9.596, 9.399], [6.537, 9.776, 3.766], [8.904, 7.098, 7.472], [8.05, 5.418, 2.503], [1.096, 6.563, 9.15], [2.378, 1.01, 7.342], [6.773, 6.971, 5.22], [4.163, 3.059, 4.261], [3.626, 7.392, 4.256], [7.547, 6.602, 10.342], [6.034, 10.231, 0.777], [3.385, 8.62, 7.091], [3.927, 0.549, 2.534], [6.814, 4.901, 7.959], [5.365, 2.57, 10.216], [8.867, 1.048, 1.217], [0.678, 9.39, 0.179], [3.977, 5.514, 6.484], [9.44, 2.427, 3.283], [7.153, 2.009, 5.408], [5.323, 10.535, 8.45], [4.461, 3.048, 0.728], [1.021, 6.808, 6.075], [9.977, 1.602, 6.277], [9.983, 3.859, 0.289], [5.801, 7.416, 2.127], [2.239, 3.63, 9.137], [9.186, 0.941, 2.734], [3.751, 8.397, 10.164], [1.042, 7.875, 2.883], [3.084, 6.08, 3.816], [8.629, 8.703, 1.817], [2.515, 5.76, 0.932], [0.238, 9.399, 7.564], [9.367, 8.975, 4.87], [1.65, 3.71, 5.593], [7.665, 9.939, 6.599], [8.729, 4.575, 5.494], [7.776, 1.926, 8.556], [10.104, 4.262, 7.902], [0.108, 1.365, 9.258]], "H": [[8.068, 1.816, 1.15], [0.592, 7.05, 10.0], [9.015, 3.885, 10.333], [9.639, 5.104, 5.104], [7.929, 1.879, 9.65], [4.948, 3.65, 1.508], [1.152, 3.968, 2.912], [6.266, 4.541, 4.35], [4.688, 3.312, 3.336], [5.249, 6.467, 2.005], [1.165, 3.656, 4.605], [8.305, 5.808, 10.283], [7.325, 1.97, 6.501], [10.238, 6.9, 0.906], [4.029, 9.099, 6.321], [7.204, 4.851, 2.057], [0.279, 5.096, 3.972], [6.455, 1.701, 2.664]], "Si": [[0.601, 4.661, 9.422], [3.107, 1.71, 1.281], [1.954, 9.816, 6.841], [5.787, 0.381, 2.468], [6.053, 6.028, 9.307], [6.536, 0.191, 5.318], [4.857, 8.743, 1.112], [10.335, 10.047, 9.298], [3.74, 4.352, 7.999], [7.6, 7.093, 1.58], [3.322, 4.556, 4.962], [2.917, 6.744, 9.989], [2.602, 8.791, 3.453], [7.959, 10.012, 0.585], [9.564, 4.215, 2.143], [4.624, 8.75, 8.514], [5.374, 2.525, 5.587], [8.087, 8.128, 6.042], [7.24, 0.052, 8.254], [1.975, 1.7, 9.035], [10.47, 8.307, 1.419], [0.19, 7.497, 7.654], [2.481, 9.7, 0.322], [7.474, 5.412, 4.333], [10.4, 1.98, 0.41], [3.313, 4.378, 0.012], [6.286, 3.15, 8.546], [0.598, 4.94, 6.448], [2.978, 7.067, 6.105], [0.463, 8.264, 4.623], [8.454, 9.73, 3.374], [1.715, 6.158, 2.498], [4.255, 1.053, 7.294], [0.494, 1.367, 3.101], [8.552, 5.208, 7.339], [1.296, 1.85, 6.015], [5.687, 7.952, 3.941], [5.015, 0.713, 10.081], [9.542, 10.261, 6.306], [3.526, 1.195, 4.218], [9.623, 2.308, 8.0], [7.823, 7.822, 8.875], [5.816, 6.225, 6.789], [8.857, 2.66, 5.05]]}}, "run_times": ["melt and quenches on learned NEPs in LAMMPS, and an anneal on PET-MAD-S 1.6, 6 runs (112 to 113 atoms): 2,830 to 5,037 s each on 4 vCPUs (AMD EPYC, Intel Xeon).", "r²SCAN+rVV10 relaxation in VASP, 6 runs (112 to 113 atoms): 244 to 944 s each on 16 vCPUs (AMD EPYC, Intel Xeon).", "r²SCAN response to a field in VASP, with no result, 3 runs: 69 to 84 s each on 16 vCPUs (AMD EPYC).", "r²SCAN+rVV10 elastic constants in VASP, 6 runs (112 to 113 atoms): 791 to 1,185 s each on 16 vCPUs (AMD EPYC, Intel Xeon).", "HSE06 levels in VASP, 4 runs (112 to 113 atoms): 60 to 786 s each on 16 vCPUs (AMD EPYC, Intel Xeon).", "r²SCAN optical spectrum in VASP, 4 runs (112 to 113 atoms): 444 to 725 s each on 16 vCPUs (AMD EPYC).", "r²SCAN response to a field in VASP (112 atoms): 1,144 s on 16 vCPUs (AMD EPYC).", "r²SCAN+rVV10 force constants in VASP (112 atoms): 801 s on 16 vCPUs (AMD EPYC)."]}